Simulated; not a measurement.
{"formula": "CaY4Al5", "space_group": "P4/mmm", "property": "orbital make-up of the electronic states", "method": {"name": "r²SCAN, with Löwdin's projections of the states", "program": "our DFT code", "known_error": "In our tests on 61 crystals, our DFT code and VASP agreed within 0.05 eV on a centre and 1 point on a share nine times in ten, but another choice of orbitals often changes a share by 10 to 60% of itself, and typically moves a centre by 0.1 eV, or by 0.3 for an early metal's d and 0.7 for a metal's p."}, "notes": ["Our DFT code projects the states on free atoms' orbitals, made orthogonal by Löwdin's method, and our own script averages over energy, so counts and shares are approximate.", "A shell's centre is the mean energy of the middle 80% of its filled states, over all its element's atoms, and its marks are the means around their 10% and 90% points. Its count includes its share of the bonds, so a formally empty shell has one too.", "Energies are from the Fermi level, and states are counted down to −17 eV. A shell may have gaps between its marks, so its centre is a mean and needn't be a level. Weight in a distant band can pull a mark far out, and the centre too.", "Densities of states are of both spins, and are converged to about 5%, except beside narrow peaks and in dips. Those at the Fermi level are averaged over about 0.1 eV, so beside a steep edge they take in its tail.", "The rest of the states lies in shells that aren't named, such as most elements' outer s, or in no orbital, as between the atoms. Most metals' empty p shells aren't projected on, so their neighbours' counts and shares take in part of that weight.", "The empty d shell of Ca is projected on for the shares, and not for the counts.", "The d shells of Ca and Y are wide enough to take in part of the neighbours' states, so their weight in the filled states and at the Fermi level can be too high."], "values": {"filled_shells": {"Y 4d": {"electrons_per_atom": 2.2, "centre_eV": -2.12, "lower_mark_eV": -5.2, "upper_mark_eV": -0.4}, "Al 3p": {"electrons_per_atom": 2.3, "centre_eV": -2.07, "lower_mark_eV": -4.8, "upper_mark_eV": -0.7}}, "states_at_the_fermi_level_per_eV_per_atom": 0.4, "mean_states_per_eV_per_atom_in_ranges_from_the_fermi_level": {"−1.5 to 0 eV": 0.55, "−0.3 to 0 eV": 0.45, "0 to 0.3 eV": 0.41, "0 to 1.5 eV": 0.79}, "shares_at_the_fermi_level_percent": {"Y 4d": 54, "Al 3p": 25, "Ca 3d": 10, "the rest": 11}, "states_at_the_fermi_level_per_eV_per_atom_of_its_element": {"Ca 3d": 0.39, "Y 4d": 0.54, "Al 3p": 0.2}}, "structure": {"cell": {"a": 3.615, "c": 18.189}, "sites": [["Ca", "1a", 0, 0, 0], ["Y", "2g", 0, 0, 0.2031], ["Y", "2g", 0, 0, 0.4014], ["Al", "1d", 0.5, 0.5, 0.5], ["Al", "2h", 0.5, 0.5, 0.1049], ["Al", "2h", 0.5, 0.5, 0.3025]], "relaxed_in": "r²SCAN", "starting_structure": "a calculated one from the Alexandria database"}, "ground_state": {"method": "r²SCAN", "program": "our DFT code", "energy_above_hull_meV_per_atom": 73, "magnetic_order": "none"}, "notes_on_the_results": {"notes": ["Within 1.5 eV of the Fermi level the density of states, per eV and atom and averaged over about 0.1 eV, is highest (1.19) at +1.05 eV. Within 1.5 eV of the Fermi level it is lowest (0.37) at +0.05 eV."]}, "run_times": {"this_property": ["Our DFT code, r²SCAN single point with density of states, 2 runs (10 atoms, 300 k-points, 1,296-point k-mesh for the density of states): 18 to 19 s each on 16 vCPUs (AMD EPYC).", "Of these, the runs added for the analysis of the shells (methods run: r²SCAN) used 4.8 vCPU-minutes.", "Of these, the runs added for the analysis of the Fermi level (methods run: r²SCAN) used 5.1 vCPU-minutes.", "A calculation may also rest on runs that weren't added for it."]}}